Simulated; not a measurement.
{"formula": "AlMoO(PO4)2", "space_group": "P4/ncc", "property": "altermagnetism and spin splitting", "method": {"name": "r²SCAN+U (U = 2.7 eV on Mo)", "program": "dft", "known_error": "Its classing of a given order agreed with a second analysis for all 137 antiferromagnets in our tests, so it is as sure as the calculated order and structure."}, "notes": ["The remaining notes are on the crystal's structure and ground state.", "The gap in r²SCAN+U may be too narrow, but a U on Mo or W can also open a gap in a crystal that is really a metal.", "r²SCAN+U can choose the wrong magnetic order, or give one to a crystal that really has none.", "A U can give moments to a compound with one d electron that really has none, as it does the metal SrVO₃, and VO₂, whose ions really pair."], "caution": "Some of these results are doubtful; see the notes after them.", "structure": {"origin_choice": 2, "cell": {"a": 8.809, "c": 8.715}, "sites": [["Al", "4b", 0.75, 0.25, 0], ["Mo", "4c", 0.25, 0.25, 0.17], ["P", "8f", 0.0651, 0.9349, 0.25], ["O", "4c", 0.25, 0.25, 0.4783], ["O", "16g", 0.0849, 0.1066, 0.2257], ["O", "16g", 0.1173, 0.6519, 0.6086]], "relaxed_in": "r²SCAN+U (U = 2.7 eV on Mo)", "starting_structure": "a measured one from the Crystallography Open Database"}, "values": {"is_altermagnet": false, "largest_spin_moment_within_a_sphere_μB": 0.43, "best_other_order_less_best_altermagnet_meV_per_magnetic_atom": 0.0}, "ground_state": {"method": "r²SCAN+U", "program": "dft", "energy_above_hull_meV_per_atom": 0, "magnetic_order": "antiferromagnetic"}, "notes_on_the_results": {"notes": ["In the calculated order, spins are parallel out to 4.36 Å, and opposed in all of the Mo–Mo pairs at 6.38 Å and in all at 6.90 Å. The real crystal's pattern can be another.", "It isn't an altermagnet, since an inversion takes one spin's atoms to the other's, which makes the two spins' bands the same at every k-point. Of the orders that were searched, the best altermagnet lies within 0.5 meV per Mo of it, which is too close to rank. That compares the best order of each sort on the structure and k-points of the search's rougher runs, and so leaves out what each gains by relaxing."]}}